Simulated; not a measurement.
{"property": "energy of a planar fault", "host": "ZnO", "host_structure": "wurtzite", "fault": "I2 stacking fault on (0 0 0 1)", "condition": "2×10²⁰ free electrons per cm³", "series": ["The I2 stacking fault on (0 0 0 1) in wurtzite ZnO, by free carriers"], "definition": "The energy is the excess over the perfect crystal, for each unit of the fault's area. The carriers have a uniform background of opposite charge in place of dopants, in the neutral crystal's lattice. The smearing weakens their binding, and a deep level can draw only on the carriers of this short cell.", "method": "r²SCAN, with plane waves and PAW, in a periodic cell of 36 atoms with no vacuum, and one fault in its 47 Å. The stacking defines the structure, so none was searched for. The atoms and the cell relaxed along the normal, keeping the threefold symmetry. The plane waves faded out smoothly about a cutoff of 540 eV, with Gaussian smearing of 0.1 eV, and energies are taken to zero width. It was relaxed on 16×16×1 (generalised) k-points, and its energy is on 31×31×2 (generalised). The DFT code's search for lower electronic states ran on each final structure, on the coarser mesh, and included magnetic ones. HSE06, PBEsol and LDA repeated it as single points on r²SCAN's structures, at 510, 510 and 510 eV. The structures were scaled by 0.999 for PBEsol and 0.986 for LDA, which brings the pure host to that functional's own volume. HSE06 took the coarser mesh, and its energies add r²SCAN's change from that to the finer one. There is no spin–orbit coupling, and no vibration or temperature. Neighbours are listed out to 2.40 Å, or to 1.22 times the nearest one's distance if that is more.", "known_errors": "Against measured intrinsic, I2 and single Shockley faults in 20 semiconductors, the median error was 10% (6 mJ/m²) in r²SCAN, 11% in HSE06, 18% in PBEsol and 29% in LDA. r²SCAN missed by a factor of 1.7 to 4.6 in ZnO, where it was low, and in GaN, InN, BeO, ZnS and ZnSe, where it was high. Other stackings' energies weren't checked. Cells half as long again moved 14 faults' energies by 1.2 mJ/m² (0.5%) on average, and at most by 9 (2.5%). The effect of strain or of carriers hasn't been checked against measurements.", "fault_energy_mJ_per_m2": {"r2SCAN": 65.8, "HSE06": 79.0, "PBEsol": 51.2, "LDA": 49.0}, "agreement": "The methods agree on the sign. They span 30, or 49% of their mean size.", "at_the_fault_r2SCAN": {"energy_for_each_cell_of_the_plane_meV": 37.2, "area_of_that_cell_ang2": 9.07, "on_the_coarser_mesh_mJ_per_m2": 66.4, "expansion_along_the_normal_ang": 0.025, "layers_by_cubic_or_hexagonal_stacking": "hhhhhhhhcchhhhhhhh", "nearest_inequivalent_atoms": [{"element": "Zn", "height_ang": -4.91, "stacking": "hexagonal", "neighbours_ang": "4 O at 1.973", "bader_charge_e": 1.29}, {"element": "O", "height_ang": -2.93, "stacking": "hexagonal", "neighbours_ang": "4 Zn at 1.973", "bader_charge_e": -1.29}, {"element": "Zn", "height_ang": -2.3, "stacking": "cubic", "neighbours_ang": "3 O at 1.972, 1 O at 1.981", "bader_charge_e": 1.28}, {"element": "O", "height_ang": -0.32, "stacking": "cubic", "neighbours_ang": "3 Zn at 1.972, 1 Zn at 1.981", "bader_charge_e": -1.28}, {"element": "Zn", "height_ang": 0.32, "stacking": "cubic", "neighbours_ang": "3 O at 1.972, 1 O at 1.982", "bader_charge_e": 1.28}, {"element": "O", "height_ang": 2.3, "stacking": "cubic", "neighbours_ang": "3 Zn at 1.972, 1 Zn at 1.982", "bader_charge_e": -1.29}, {"element": "Zn", "height_ang": 2.93, "stacking": "hexagonal", "neighbours_ang": "3 O at 1.972, 1 O at 1.977", "bader_charge_e": 1.28}, {"element": "O", "height_ang": 4.91, "stacking": "hexagonal", "neighbours_ang": "3 Zn at 1.971, 1 Zn at 1.977", "bader_charge_e": -1.29}]}, "perfect_crystal_r2SCAN": {"space_group": "P6_3mc (186)", "unstrained_cell_to_which_the_indices_refer": {"a_ang": 3.236, "b_ang": 3.236, "c_ang": 5.212, "alpha": 90.0, "beta": 90.0, "gamma": 120.0}, "bulk_modulus_at_fixed_shape_and_sites_GPa": 150, "unstrained_gap_eV": 1.26, "atoms": [{"element": "O", "neighbours_ang": "3 Zn at 1.971, 1 Zn at 1.979", "bader_charge_e": -1.29}, {"element": "Zn", "neighbours_ang": "3 O at 1.971, 1 O at 1.979", "bader_charge_e": 1.29}]}, "structure_r2SCAN": {"space_group": "R3m (160)", "cell_ang": [[3.236, 0.0, 0.0], [1.618, 2.802, 0.0], [-1.618, -0.934, 46.93]], "atoms_ang": ["Zn 0.000 0.000 -0.013", "O 0.000 0.000 1.966", "Zn 3.236 1.868 2.594", "O 3.236 1.868 4.572", "Zn 0.000 0.000 5.200", "O 0.000 0.000 7.178", "Zn 3.236 1.868 7.806", "O 3.236 1.868 9.784", "Zn 0.000 0.000 10.412", "O 0.000 0.000 12.390", "Zn 3.236 1.868 13.019", "O 3.236 1.868 14.996", "Zn 0.000 0.000 15.626", "O 0.000 0.000 17.602", "Zn 3.236 1.868 18.234", "O 3.236 1.868 20.209", "Zn 0.000 0.000 20.842", "O 0.000 0.000 22.823", "Zn 1.618 0.934 23.456", "O 1.618 0.934 25.438", "Zn 3.236 1.868 26.069", "O 3.236 1.868 28.046", "Zn 1.618 0.934 28.675", "O 1.618 0.934 30.653", "Zn 3.236 1.868 31.281", "O 3.236 1.868 33.259", "Zn 1.618 0.934 33.887", "O 1.618 0.934 35.865", "Zn 3.236 1.868 36.493", "O 3.236 1.868 38.471", "Zn 1.618 0.934 39.099", "O 1.618 0.934 41.077", "Zn 3.236 1.868 41.705", "O 3.236 1.868 43.683", "Zn 1.618 0.934 44.311", "O 1.618 0.934 46.289"]}, "run_times": ["r²SCAN relaxation of the perfect crystal, in the DFT code (4 atoms): 13 s on 8 vCPUs (AMD EPYC).", "r²SCAN relaxation of a fault, with single points of it and of the perfect crystal, in the DFT code, in which at least one calculation stopped for want of memory (36 atoms): 952 s on 16 vCPUs (Intel Xeon).", "HSE06 single points on r²SCAN's structures, in the DFT code (36 atoms): 43 s on one H100.", "PBEsol search for the perfect crystal's volume, in the DFT code (4 atoms): 4 s on 8 vCPUs (AMD EPYC).", "PBEsol single points on r²SCAN's structures, in the DFT code (36 atoms): 22 s on one H100.", "LDA search for the perfect crystal's volume, in the DFT code (4 atoms): 6 s on 8 vCPUs (AMD EPYC).", "LDA single points on r²SCAN's structures, in the DFT code (36 atoms): 20 s on one H100."]}